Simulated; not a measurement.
{"formula": "Y2ZnSe4", "space_group": "Fd-3m", "property": "point defect", "of": {"defect": "Al on Zn's site"}, "method": {"name": "r²SCAN+rVV10 supercell at one k-point, searched from several starting structures in PBEsol, corrected for its size, and set against HSE06's band edges", "program": "VASP 6.6.1, with our DFT code for the band edges and the permittivity, and pydefect 0.10.1 for the correction"}, "notes": ["Charges from +1 to −1 were calculated, in a supercell of 56 atoms whose images lie 11.4 Å apart. There, at one mean-value k-point, away from Γ, VASP relaxed ten defect structures with PBEsol, and then, with r²SCAN+rVV10, the best at each charge that the defect held. A relaxation stops, often at its first step in the second functional, once it is predicted to gain under 4 meV more in the first or 8 meV in the second, and that gain is counted. One that runs out of steps may have up to 50 meV left. The size correction (after Kumagai and Oba) uses a static permittivity of 14.6.", "Only the nearest neighbours are listed, so longer bonds may be left out.", "The remaining notes are on the crystal's structure and ground state.", "A real form can lie above another if it is made at high pressure or temperature. DFT can also misrank two forms, as r²SCAN puts rutile above anatase, and hcp Co above bcc."], "caution": "Some of these results are doubtful; see the notes after them.", "structure": {"origin_choice": 2, "cell": {"a": 11.412}, "sites": [["Y", "16c", 0, 0, 0], ["Zn", "8b", 0.375, 0.375, 0.375], ["Se", "32e", 0.2492, 0.2492, 0.2492]], "relaxed_in": "r²SCAN+rVV10", "starting_structure": "a calculated one from the Materials Project"}, "values": {"host_band_gap_eV": 1.06, "stable_charges": [1, 0], "transition_levels": [{"charges": "+1/0", "above_valence_band_eV": 1.04, "below_conduction_band_eV": 0.01, "kind": "shallow donor"}], "formation_energy_with_fermi_level_at_valence_band_top_eV": {"+1": -1.45, "0": -0.41}, "formation_energy_with_fermi_level_in_mid_gap_eV": -0.92, "growth_for_these_energies": {"favours_the_defect": "most", "chemical_potentials_from_elements_at_0_K_eV": {"Al": -0.1, "Zn": 0.0}, "in_equilibrium_with": ["the phases into which the crystal would decompose, in its place", "elemental Zn", "solid ZnSe from the Materials Project", "solid ZnAl₂Se₄ from the Materials Project"]}}, "ground_state": {"method": "r²SCAN+rVV10", "program": "our DFT code", "energy_above_hull_meV_per_atom": 47, "magnetic_order": "none"}, "notes_on_the_results": {"notes": ["Its formation energy is below zero at every Fermi level, so either the crystal takes up this defect in bulk, or a competing phase that would limit it isn't listed.", "Aligned by the mean electrostatic potential, HSE06's valence-band top lies 0.28 eV below r²SCAN+rVV10's, and its conduction-band bottom 0.16 eV above r²SCAN+rVV10's, whose gap is 0.62 eV with the supercell's settings. Unless it is said below, a deep level stays put while those edges move, so its depth changes by that edge's shift.", "The level (+1/0) is shallow: no deeper state of its electron was found by a search that began in PBEsol, and a hydrogen-like model with a calculated band mass of 0.22 free-electron masses binds it by roughly 0.014 eV.", "At a charge of +1, it has 4 Se at 2.43 Å, where Zn had 4 Se at 2.49 Å.", "These energies put the crystal 47 meV per atom above its competing phases of other formulas, so it is taken as level with them, which narrows the chemical potentials' range or fixes them.", "At a charge of −1 the extra electrons spread widely from each of the search's usual starting structures that settled in PBEsol, whose conduction band lies too low. So four distorted starting structures were relaxed again at a k-point where that band lies 0.90 eV higher. None gave a settled structure with those electrons localised in the gap. A DX centre isn't ruled out.", "The remaining notes are on the crystal's structure and ground state.", "Another structure of this formula, one built by analogy with a form of Y₂ZnS₄, in space group Pnma, lies 24 meV per atom below the crystal.", "At its size, the gap in r²SCAN+rVV10 is typically 20 to 40% too narrow, by our tests, and can be under half the real one."], "on_the_method": {"known_error": "Twenty donors' levels were 0.15 eV from measured ones on average, but the seven deeper than 0.1 eV were 0.4 off and the worst 1.4; formation energies were 0.5 eV off for Schottky and Frenkel pairs, nearly all in halides, and a like calculation of neutral oxygen vacancies was 0.8 eV off."}}, "run_times": {"this_property": ["Our DFT code, r²SCAN single point, 2 runs (14 atoms): 7 s (3×3×3 k-mesh) and 12 s (5×5×5 k-mesh) on 4 vCPUs (AMD EPYC).", "Our DFT code, r²SCAN single point with band energies, 2 runs (14 atoms, 4×4×4 k-mesh): 11 s (bands at 2 k-points) and 21 s (bands at 32 k-points) on 4 vCPUs (AMD EPYC).", "Our DFT code, HSE06 single point (14 atoms, 4×4×4 k-mesh): 40 s on 16 vCPUs (Intel Xeon).", "Our DFT code, r²SCAN single point with band energies (14 atoms, 4×4×4 k-mesh, bands at 4 k-points): 13 s on 4 vCPUs (Intel Xeon).", "Our DFT code, r²SCAN DFPT Γ-point phonons, permittivity and Born charges with their ground state (14 atoms, 5×5×5 k-mesh, 7×7×7 k-mesh for the density and further k-points of its own for the field's response): 74 s on 16 vCPUs (AMD EPYC).", "pydefect, finite-size charge corrections, 9 runs: 2 to 3 s each on 4 vCPUs (Intel Xeon), summing to 21 s.", "Its runs, timed or not, include those on the perfect crystal, and any on an element, but not those behind its hull of competing phases."]}}